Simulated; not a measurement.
{"formula": "Cu2AgIn", "space_group": "Fm-3m", "property": "Bader charges", "method": {"name": "r²SCAN, with Bader's analysis of the density", "program": "our DFT code", "known_error": "In our tests on over 100 crystals, our DFT code's and VASP's mean charges of an element differed by 0.01 e in the median, and by about 0.3 e at most, in perchlorates, where our DFT code's match a calculation with all the electrons."}, "notes": ["A Bader charge is not an oxidation state: in a salt it's usually smaller, and in an alloy it also counts how the atoms share the space.", "Our own script averages the atoms' charges, and gives any maximum of the density on a bond between two like atoms of a non-metal or metalloid to those atoms.", "Electrons between the atoms, as in an electride, count as an atom's unless the density has a maximum there."], "values": {"mean_charges_e": {"Cu": -0.05, "Ag": -0.24, "In": 0.34}, "mean_basin_volumes_Å3": {"Cu": 13.3, "Ag": 17.2, "In": 17.3}}, "structure": {"cell": {"a": 6.253}, "sites": [["Cu", "8c", 0.25, 0.25, 0.25], ["Ag", "4a", 0, 0, 0], ["In", "4b", 0.5, 0.5, 0.5]], "relaxed_in": "r²SCAN", "starting_structure": "a calculated one from the Alexandria database"}, "ground_state": {"method": "r²SCAN", "program": "our DFT code", "energy_above_hull_meV_per_atom": 69, "magnetic_order": "none"}, "run_times": {"this_property": ["Our DFT code, r²SCAN single point with Bader charges (4 atoms, 15×15×15 k-mesh): 16 s on 4 vCPUs (Intel Xeon)."]}}